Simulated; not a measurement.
{"property": "capture of carriers at a defect's level", "host": "diamond", "formula": "C", "space_group": "Fd-3m", "defect": "Al on a site of C next to As on a site of C", "symbol": "Al_C–As_C", "level": "(+2/+1)", "series": ["Capture at the levels of Al_C–As_C in diamond", "Capture at the (+2/+1) level of Al_C in diamond, alone and with a neighbouring defect", "Capture at the (+2/+1) level of As_C in diamond, alone and with a neighbouring defect"], "method": "Every value is calculated by DFT, and not measured, in our plane-wave PAW DFT code. Each is under its method's name: the screened hybrid HSE06; DD-r²SCAN, which is r²SCAN with a share of 1/ε∞ = 0.173 of unscreened exact exchange; the middle-range hybrid HISS; or plain r²SCAN, whose gap is too narrow. The cell has 216 sites, on r²SCAN's lattice, with a shifted 2×2×2 k-mesh and smooth cutoffs centred on 390 eV (HSE06, DD-r²SCAN, HISS and r²SCAN). Each charge's start came from a search of many sites, shapes and spins in r²SCAN and HSE06, on an earlier build. HSE06 relaxed those starts. To find two states that a downhill path joins, one charge's structure is then given the other charge and relaxed. Each method relaxed both states at those spins, and followed each along the line through the minima, with closed shells kept unpolarised. Lower electronic states were searched for at both minima's structures, and not at the other points. The points take a looser SCF tolerance than the default, which moved a test's energy by under 0.2 meV. Where the carrier leaves its orbital on the defect, the difference of the two curves is extended as a straight line. Levels have Kumagai and Oba's correction (Phys. Rev. B 89, 195205), and count from that method's own band edges. Cross-sections follow Alkauskas, Yan and Van de Walle (Phys. Rev. B 90, 075202), on each method's anharmonic curves. All take HSE06's electron–phonon coupling with the bands within 26 meV of the edge, uncorrected for the cell's charge, and a point charge's Sommerfeld factor at HSE06's harmonic mean mass. That analysis is by our own code. There is no spin–orbit coupling, dispersion term, vibrational entropy or narrowing of the gap by vibrations.", "lab_check": {"result": "This kind missed most of the marks that were set before it was compared with measurements. Only its levels passed. The figures are HSE06's, mostly for Si, Ge and GaN, and no gate oxide or silicon nitride was checked.", "levels": "Passed in HSE06 and DD-r²SCAN, and missed in the other two. 55 of 57 were found, and missed by 0.13 eV on average (10% of the gap), and by up to 0.67. DD-r²SCAN's missed by 0.13, HISS's by 0.18 and r²SCAN's by 0.28. Differences within a host missed by 0.14 eV, which is 90% of their mean size, though those over 0.2 eV had the right sign in 93% of pairs. The only three in oxides (Ga₂O₃ and ZnO) were all about 0.4 eV too shallow (34 to 71% of their depth). HSE06's gaps of GaN and AlN are 8% too narrow, and the other hybrids' 5 to 16% too wide. Oxides' gaps may be further off.", "relaxation_energies": "Missed. 20 were too large by 0.17 eV on average (53% of the measured mean), as an offset and not a factor, and the other hybrids' were larger still. In GaN about 0.07 eV of that comes from how the measured ones are defined. Changes within a host were good to 28%, and those over 0.1 eV had the right sign in 96% of pairs. Ten phonon energies were 37% too low, largely as they leave out the ions beyond the cell.", "light": "Missed. All 16 energies were too low, by 0.45 eV on average (17%; DD-r²SCAN's missed by 12% and HISS's by 11%) and by up to 1.3 in ZnO, though changes over 0.2 eV within a host all had the right sign. Ten widths in GaN were within 11% on average, but their order was unreliable.", "cross_sections": "Missed badly. 30 of 44 got a value. The 16 that release under three times their relaxation energy were off by a median factor of 10, and by up to 10⁵. The other 14 were off by a median factor of about 6,000, and by up to 10¹⁰ or more, nearly all too low, as were all 7 at attractive centres.", "barriers": "Missed. The cross-sections' own had a value for only 11, which missed by 0.02 eV on average, or as much as their size. Of the 16 classical barriers on the curves, 8 were under 0.1 eV, and the rest were 0.12 to 2.3 eV. So a high barrier or a small cross-section here doesn't show that the real capture is slow."}, "known_error": "A random sample, of 69 levels of 25 defects, was repeated in HSE06 in a cell about twice as large, at one k-point. In gaps over 2 eV the levels moved by 0.3% of the gap on average, the relaxation energies by 1.5% of their mean and the barriers by 5% of theirs. In narrower gaps those were 1.3%, 7% and 27%, the last mostly in a few cases. Cross-sections typically moved under twofold, but at worst by over 10⁵ (in Ge). By the later, fuller set of those repeats, about one in nine distances between the minima, and one in seven Huang–Rhys factors, moved by 10% or more. Searching 26 crossings in all coordinates changed their barriers by about 20% of their mean, and lowered 5 by over 0.1 eV. In a small cell, VASP's HSE06 repeated 172 sums of the two relaxation energies to 0.3% of their mean in the wider gaps, and to 0.5% in the narrower. In one more it ended in another electronic state, and was 55% higher. A barrier that rests on an extended curve is rough. Searching 61 defects again, with three times the random moves, found a lower state at 7 of their 183 stable charges (4%).", "definitions": "Q is the mass-weighted distance along the straight line from the higher charge's minimum (x = 0) to the lower's (x = 1). A charge's relaxation energy is its energy at the other's structure above its own minimum. Its phonon energy is from the cell's curvature along Q about that minimum, and its Huang–Rhys factor counts the phonons in its relaxation. A barrier on the curves is the least classical energy at which the two states meet, with the carrier at its band's edge. Tunnelling or a crossing off the line can make a real activation energy far lower, and a repulsive centre's field adds to it. Marcus's is (released − λ)²/4λ, for the mean relaxation energy λ, where the two are within twofold. A capture is inverted if it releases more than the final charge's relaxation energy. Light's energies are vertical ones, between the level and that band's edge. They're given where they lie in the gap and both charges keep the carrier on the defect, and don't show that it glows. A width is at half height, for a Gaussian. It takes one vibration along the line for all those in the cell, and so is narrower than they would give wherever soft and stiff ones both take part. A cross-section is for direct capture by many phonons alone, into one final structure, and is the coefficient over √(3kT/m), with the density-of-states mass. It leaves out capture through excited or hydrogen-like states, other vibrations, Auger capture and light, so a real one can be far larger. The carrier is taken to be in its band, though many oxides trap holes by themselves. A host's atom between the sites, with an empty site beside it, has sometimes just swung aside by about 1 Å, with its bonds whole. A small v is a vacancy.", "notes_with_values_in_HSE06_unless_they_name_another_method": ["Some of these results are doubtful; see the notes after them."], "band_gap_eV": {"HSE06": 5.29, "DD-r²SCAN": 5.59, "HISS": 6.02, "r²SCAN": 4.36}, "level_above_valence_band_eV": {"HSE06": 0.51, "DD-r²SCAN": 0.59, "HISS": 0.68, "r²SCAN": 0.13}, "distance_between_the_minima_u½Å": {"HSE06": 1.58, "DD-r²SCAN": 1.55, "HISS": 1.69, "r²SCAN": 1.44}, "longest_move_of_an_atom_Å": {"HSE06": 0.17, "DD-r²SCAN": 0.17, "HISS": 0.18, "r²SCAN": 0.16}, "states": [{"charge": 2, "net_spin_μB": 0, "structure_in_HSE06": "One Al lies between the sites, with 9 C at 1.79 to 2.17 Å and 1 As at 2.24 Å. One As lies 0.30 Å from a 4-fold site of C, with 6 C at 1.83 to 2.38 Å and 1 Al at 2.24 Å. A 4-fold site of C is empty, 1.00 Å from the Al and 1.24 Å from the As. Those two atoms are 2.24 Å apart.", "relaxation_energy_eV": {"HSE06": 0.5, "DD-r²SCAN": 0.49, "HISS": 0.56, "r²SCAN": 0.41}, "phonon_energy_meV": {"HSE06": 44, "DD-r²SCAN": 44, "HISS": 44, "r²SCAN": 44}, "Huang_Rhys_factor": {"HSE06": 11.0, "DD-r²SCAN": 11.0, "HISS": 13.0, "r²SCAN": 9.4}}, {"charge": 1, "net_spin_μB": 1, "structure_in_HSE06": "One Al lies 0.83 Å from a 4-fold site of C, with 9 C at 1.76 to 2.29 Å and 1 As at 2.19 Å. One As lies on a 4-fold site of C, with 3 C at 1.80 Å and 1 Al at 2.19 Å. Those two atoms are 2.19 Å apart.", "relaxation_energy_eV": {"HSE06": 0.54, "DD-r²SCAN": 0.54, "HISS": 0.61, "r²SCAN": 0.46}, "phonon_energy_meV": {"HSE06": 41, "DD-r²SCAN": 42, "HISS": 41, "r²SCAN": 42}, "Huang_Rhys_factor": {"HSE06": 13.0, "DD-r²SCAN": 13.0, "HISS": 15.0, "r²SCAN": 11.0}}], "electron_capture": {"reaction": "Al_C–As_C(+2) + e⁻ → Al_C–As_C(+1)", "centre": "attractive", "energy_released_eV": {"HSE06": 4.79, "DD-r²SCAN": 4.99, "HISS": 5.34, "r²SCAN": 4.23}, "barrier_rests_on_an_extended_curve_in": "HSE06, DD-r²SCAN, HISS and r²SCAN", "barrier_on_the_curves_eV": {"HSE06": "over 2.5", "DD-r²SCAN": "over 2.5", "HISS": "over 2.5", "r²SCAN": "over 2.5"}, "Marcus's_barrier_eV": {"HSE06": "over 2.5", "DD-r²SCAN": "over 2.5", "HISS": "over 2.5", "r²SCAN": "over 2.5"}, "emitted_light_eV": {"HSE06": 4.25, "DD-r²SCAN": 4.46, "HISS": 4.72, "r²SCAN": 3.77}, "its_width_at_0_K_eV": {"HSE06": 0.36, "DD-r²SCAN": 0.37, "HISS": 0.39, "r²SCAN": 0.34}, "absorbed_light_that_frees_the_carrier_eV": {"HSE06": 5.28, "DD-r²SCAN": 5.48, "HISS": 5.9}, "doubts_on_the_cross_section": "In HSE06 the capture releases over three times its relaxation energy, where one vibration gives far too little, and other routes usually take over. An attractive centre often captures much faster through its hydrogen-like states.", "direct_multiphonon_cross_section_at_300_K_cm²": {"HSE06": "under 1e-24", "DD-r²SCAN": "under 1e-24", "HISS": "under 1e-24", "r²SCAN": "under 1e-24"}, "in_HSE06": {"coupling_eV_per_u½Å": 0.026, "coupling_taken_at": "Al_C–As_C(+1)", "Sommerfeld_factor_at_300_K": 34.0}}, "hole_capture": {"reaction": "Al_C–As_C(+1) + h⁺ → Al_C–As_C(+2)", "centre": "repulsive", "energy_released_eV": {"HSE06": 0.51, "DD-r²SCAN": 0.59, "HISS": 0.68, "r²SCAN": 0.13}, "barrier_on_the_curves_eV": {"HSE06": 0.0, "DD-r²SCAN": 0.01, "HISS": 0.01, "r²SCAN": 0.05}, "Marcus's_barrier_eV": {"HSE06": 0.0, "DD-r²SCAN": 0.0, "HISS": 0.0, "r²SCAN": 0.05}, "emitted_light_eV": {"DD-r²SCAN": 0.11, "HISS": 0.12}, "absorbed_light_that_frees_the_carrier_eV": {"HSE06": 1.04, "DD-r²SCAN": 1.13, "HISS": 1.3, "r²SCAN": 0.59}, "direct_multiphonon_cross_section_at_300_K_cm²": {"HSE06": 1.6e-17, "DD-r²SCAN": 1.4e-17, "HISS": 1.6e-17, "r²SCAN": 9.9e-19}, "its_range_among_the_hybrids_in_decades": 0.1, "in_HSE06": {"coupling_eV_per_u½Å": 0.057, "coupling_taken_at": "Al_C–As_C(+2)", "Sommerfeld_factor_at_300_K": 0.00097, "coefficient_at_300_K_cm³_per_s": 2.3e-10, "cross_section_cm²": {"150 K": 2.2e-18, "450 K": 3.5e-17}, "its_activation_energy_near_300_K_eV": 0.06}}, "agreement_between_methods": {"the_level_lies": {"in the gap's lower half": "HSE06, DD-r²SCAN, HISS and r²SCAN"}, "the_lower_barrier_on_the_curves_is": {"the hole's": "HSE06, DD-r²SCAN, HISS and r²SCAN"}, "the_electron's_capture_is": {"inverted": "HSE06, DD-r²SCAN, HISS and r²SCAN"}, "the_hole's_capture_is": {"inverted": "HSE06, DD-r²SCAN and HISS", "not inverted": "r²SCAN"}, "range_of_λ_among_the_hybrids_as_percent_of_its_mean": 14}, "atoms_in_HSE06": {"orbital_that_takes_the_carrier": "By Löwdin's projections at x = 0.5 and one k-point, which can make like atoms differ, it has 36% on As1 (mostly p), 9% on C3 (mostly p), 9% on C2 (mostly p) and 9% on C1 (mostly p), and 3% on the half of the atoms that is furthest from the defect.", "bonds_and_near_distances_that_change_most_Å_from_+2_to_+1": ["C10–Al1 2.172 → 2.293", "C12–Al1 2.172 → 2.293", "C11–Al1 2.172 → 2.293", "C8–Al1 1.889 → 1.995", "C9–Al1 1.889 → 1.995", "C7–Al1 1.889 → 1.995"], "columns": "atom | place at x = 0, in Å from the defect's middle | move to x = 1, in Å | moments at x = 0 and 1, in μB", "nearest_atoms": ["Al1 | 0.62 -0.62 0.62 | -0.10 0.10 -0.10 | 0.00 0.08", "As1 | -0.67 0.67 -0.67 | -0.07 0.07 -0.07 | 0.00 0.27", "C1 | 0.99 -0.99 -1.09 | 0.06 -0.06 0.02 | 0.00 0.09", "C2 | -1.09 -0.99 0.99 | 0.02 -0.06 0.06 | 0.00 0.09", "C3 | 0.99 1.09 0.99 | 0.06 -0.02 0.06 | 0.00 0.09", "C4 | -1.81 -0.20 -1.81 | -0.03 0.01 -0.03 | 0.00 0.02", "C5 | -1.81 1.81 0.20 | -0.03 0.03 -0.01 | 0.00 0.02", "C6 | 0.20 1.81 -1.81 | -0.01 0.03 -0.03 | 0.00 0.02", "C7 | 1.88 0.01 1.88 | 0.00 0.00 0.00 | 0.00 0.03", "C8 | -0.01 -1.88 1.88 | 0.00 0.00 0.00 | 0.00 0.03", "C9 | 1.88 -1.88 -0.01 | 0.00 0.00 0.00 | 0.00 0.03", "C10 | 0.92 -2.75 0.92 | 0.00 0.01 0.00 | 0.00 0.00", "C11 | 2.75 -0.92 0.92 | -0.01 0.00 0.00 | 0.00 0.00", "C12 | 0.92 -0.92 2.75 | 0.00 0.00 -0.01 | 0.00 0.00"]}, "curves_in_HSE06": {"columns": "x | Q in u½Å | the cell's energy in eV above its own minimum, of Al_C–As_C(+2) | of Al_C–As_C(+1). Brackets mark a point that the curve leaves out, as one charge's electrons are changing their state there or before it, and a dash one that wasn't obtained.", "points": ["-1.91 | -3.02 | 2.614 | (4.939)", "-1.44 | -2.28 | 1.416 | 3.479", "-0.98 | -1.55 | 0.621 | 2.247", "-0.51 | -0.80 | 0.158 | 1.269", "0.00 | 0.00 | 0.000 | 0.537", "0.25 | 0.40 | 0.035 | 0.296", "0.50 | 0.79 | 0.133 | 0.129", "0.75 | 1.19 | 0.289 | 0.032", "1.00 | 1.58 | 0.495 | 0.000", "1.52 | 2.41 | 1.069 | 0.135", "2.10 | 3.32 | 1.918 | 0.605", "2.66 | 4.21 | (2.934) | 1.424", "3.21 | 5.08 | – | 2.391"]}, "host_crystal": {"primitive_cell_Å": ["0.0000 1.7799 -1.7799", "-1.7799 -1.7799 0.0000", "0.0000 1.7799 1.7799"], "supercell_matrix": [[-3, 0, 3], [-3, 0, -3], [-3, -6, -3]], "nearest_image_Å": 10.7, "means_over_directions_in_r²SCAN": {"optical_permittivity": 5.78, "static_permittivity": 5.78}, "masses_of_one_band_and_valley_in_HSE06": {"electron": {"density_of_states": 0.48, "harmonic_mean": 0.37}, "hole": {"density_of_states": 0.61, "harmonic_mean": 0.33}}}, "notes_on_the_results": {"notes_with_values_in_HSE06_unless_they_name_another_method": ["In the search for starts this pair at +1 lay above its separated parts at every Fermi level, so there it isn't bound, and would last only while they can't move."]}, "run_times": ["HSE06 relaxation and search for lower electronic states in our DFT code, 3 runs (216 atoms): 22 to 26 s each on one H100.", "HSE06 in our DFT code: both charges' relaxations, the points of both curves, and the searches for lower electronic states (216 atoms): 210 s on one H100.", "HSE06 relaxation of the perfect supercell, and band edges in the primitive cell, in our DFT code (216 atoms): 9 s on one H200.", "HSE06 electron–phonon couplings with the band edges in our DFT code (216 atoms): 113 s on one H100.", "DD-r²SCAN in our DFT code: both charges' relaxations, the points of both curves, and the searches for lower electronic states (216 atoms): 221 s on one H100.", "DD-r²SCAN relaxation of the perfect supercell, and band edges in the primitive cell, in our DFT code (216 atoms): 15 s on one H200.", "HISS in our DFT code: both charges' relaxations, the points of both curves, and the searches for lower electronic states (216 atoms): 292 s on one H100.", "HISS relaxation of the perfect supercell, and band edges in the primitive cell, in our DFT code (216 atoms): 27 s on one H200.", "r²SCAN in our DFT code: both charges' relaxations, the points of both curves, and the searches for lower electronic states (216 atoms): 1,409 s on 32 vCPUs (AMD EPYC 9755).", "r²SCAN relaxation of the perfect supercell, and band edges in the primitive cell, in our DFT code (216 atoms): 27 s on 32 vCPUs (Intel Xeon)."]}